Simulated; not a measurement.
{"formula": "Ba2ScZrO6", "space_group": "Fm-3m", "property": "relaxed structure and formation energy", "method": {"name": "r²SCAN", "program": "dft", "known_error": "On oxides and halides in our tests, it missed measured formation enthalpies by 0.07 eV per atom and volumes by 1% on average. Its competing phases and elements may have used any of our builds. Put on one zero, their energies agreed within 0.13 meV per atom in nine of ten, but about one magnetic run in fifty ended in another state."}, "notes": ["A learned potential took the relaxation's first steps, and DFT finished it. No distortion of lower symmetry was looked for, except any that an order of spins or orbitals brings, so the crystal may be unstable against one.", "The hull is built from a list of measured and predicted phases of these elements, in the same method. Most of those were relaxed by a learned potential and then loosely by DFT, which in a few left the potential's cell as it was.", "In our tests the cohesive energies of 22 transition metals missed by 0.4 eV per atom on average, and a compound carries its elements' errors in proportion.", "The states at the Fermi level are averaged over about 0.1 eV.", "The formation energy is relative to bcc Ba, hcp Sc (ferromagnetic in r²SCAN, unlike the real metal; the moments lower that metal by about 40 meV per Sc atom), ω-Zr (lower in r²SCAN than its usual form) and O₂ molecules.", "Our list of phases has no other structure of this formula, so none was compared.", "r²SCAN can give a metal moments that are too large, or that the real one lacks, and can choose the wrong order."], "caution": "Some of these results are doubtful; see the notes after them.", "structure": {"cell": {"a": 8.391}, "sites": [["Ba", "8c", 0.25, 0.25, 0.25], ["Sc", "4a", 0, 0, 0], ["Zr", "4b", 0.5, 0.5, 0.5], ["O", "24e", 0.2505, 0, 0]], "relaxed_in": "r²SCAN", "before_relaxation": {"source": "a calculated one from the Alexandria database", "space_group": "Fm-3m", "cell": {"a": 8.482}, "sites": [["Ba", "8c", 0.25, 0.25, 0.25], ["Sc", "4a", 0, 0, 0], ["Zr", "4b", 0.5, 0.5, 0.5], ["O", "24e", 0.2501, 0, 0]]}}, "values": {"formation_energy_eV_per_atom": -3.322, "energy_above_hull_meV_per_atom": 50, "cohesive_energy_eV_per_atom": 6.41, "band_gap_eV": 0.0, "states_at_fermi_level_per_eV_per_atom": 0.42, "unenhanced_sommerfeld_coefficient_mJ_per_K2_per_mol_of_atoms": 0.99, "density_g_per_cm3": 5.7, "volume_Å3_per_atom": 14.77, "magnetic_order": "ferromagnetic", "kind_of_order_is_decided_in_this_method": true, "net_moment_μB_per_formula_unit": 1.0, "dimensions_of_bonding": 3, "is_polar": false, "nearest_neighbours_Å": {"Zr–O": 2.09, "Sc–O": 2.1, "Ba–O": 2.97}, "neighbours": {"Ba": "12 O at 2.97 Å [BaO₁₂ cuboctahedron]", "Sc": "6 O at 2.10 Å [ScO₆ octahedron]", "Zr": "6 O at 2.09 Å [ZrO₆ octahedron]", "O": "1 Zr at 2.09 Å, 1 Sc at 2.10 Å (Zr–O–Sc 180°) and 4 Ba at 2.97 Å"}, "shortest_distances_of_other_pairs_Å": {"Ba–Sc": 3.63, "Ba–Zr": 3.63}, "lowest_mixture_of_other_formulas": [{"formula": "BaZrO3", "space_group": "Pm-3m", "share_of_atoms": 0.5, "formation_energy_eV_per_atom": -3.596, "structure_is_from": "the Materials Project"}, {"formula": "BaSc2O4", "space_group": "C2/c", "share_of_atoms": 0.35, "formation_energy_eV_per_atom": -3.602, "structure_is_from": "the Materials Project"}, {"formula": "BaO2", "space_group": "I4/mmm", "share_of_atoms": 0.15, "formation_energy_eV_per_atom": -2.087, "structure_is_from": "the Materials Project"}], "energy_above_that_mixture_meV_per_atom": 50}, "notes_on_the_results": {"notes": ["Through its 12 O, Ba shares faces with 6 Ba, 4 Sc and 4 Zr, and corners with 12 Ba. Through its 6 O, Sc shares faces with 8 Ba, and corners with 6 Zr. Through its 6 O, Zr shares faces with 8 Ba, and corners with 6 Sc.", "The crystal's carriers and moments are those of holes in its anions' p bands. A functional without exact exchange spreads such holes too far, and so can a hybrid on the same symmetric structure. A real crystal would probably trap them, on single anions or in bonds between two, and not be a magnetic metal."]}, "run_times": {"relaxation_and_ground_state": ["The learned potential PET-MAD, first guess at the structure, which DFT may not use (10 atoms): 9 s on 4 vCPUs (AMD EPYC).", "r²SCAN single point, 12 runs: from 5 s (10 atoms, 5×5×5 k-mesh, light settings) to 52 s (20 atoms, 64 k-points, spin-polarised, light settings) on 4 vCPUs (AMD EPYC), summing to 3.2 min.", "r²SCAN relaxation (10 atoms, 7×7×7 k-mesh, spin-polarised, 4 steps): 8 s on 16 vCPUs (AMD EPYC).", "r²SCAN single point with band energies (10 atoms, 9×9×9 k-mesh, bands at 68 k-points, spin-polarised): 15 s on 16 vCPUs (AMD EPYC).", "r²SCAN single point with band energies (10 atoms, 9×9×9 k-mesh, bands at 2 k-points, spin-polarised): 15 s on 4 vCPUs (AMD EPYC).", "Together these used 20 vCPU-minutes."]}}